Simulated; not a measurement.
{"formula": "Ca2RhPtZn", "space_group": "Imm2", "property": "surface energy and work function", "of": {"face": "(1 1 0)", "termination": "half a plane of Zn, with Ca at 0.75 Å beneath it as cut"}, "method": {"name": "r²SCAN on a slab", "program": "dft", "known_error": "In our r²SCAN tests, work functions were 0.2 eV too low on average and up to 0.7 (37 faces of 16 crystals), and five elements' mean surface energies within 21% of measurement; compounds' are untested."}, "notes": ["The surface stress is rough: in our test on one face of a metal, it went from 0.8 to 1.9 N/m with the mesh and the thickness.", "The cut leaves half of one plane on each side, and a face that ends in a whole plane can have very different values.", "The cut breaks 14.6 Ca–Zn (3.31 to 3.39 Å), 10.9 Ca–Ca (3.49 to 3.63 Å), 7.3 Ca–Pt (3.02 Å), 7.3 Ca–Rh (3.02 Å), 3.6 Pt–Zn (2.59 Å) and 3.6 Rh–Zn (2.52 Å) bonds per nm², for the two new faces together.", "The slab is bare and stoichiometric. A learned potential (PET-OMat) chose its cut and starting positions, from which r²SCAN relaxed it. A reconstruction may have been missed, and no other thickness was tried.", "The values leave out spin–orbit coupling."], "structure": {"cell": {"a": 4.125, "b": 8.666, "c": 5.723}, "sites": [["Ca", "4d", 0, 0.2987, 0], ["Rh", "2a", 0, 0, 0.2629], ["Pt", "2a", 0, 0, 0.7347], ["Zn", "2b", 0, 0.5, 0.5088]], "relaxed_in": "r²SCAN", "starting_structure": "a calculated one from the Open Quantum Materials Database", "slab": {"atoms": 40, "thickness_A": 14.9, "surface_cell": {"a": 5.72, "b": 9.6, "gamma": 90.0}}}, "values": {"surface_energy_J_per_m2": 1.12, "work_function_eV": 3.01, "tensile_surface_stress_averaged_over_directions_N_per_m": 1.7, "outer_atoms_move_out_from_slab_middle_A": {"Zn": -0.2}}, "ground_state": {"method": "r²SCAN", "program": "dft", "energy_above_hull_meV_per_atom": 0, "magnetic_order": "none"}, "notes_on_the_results": {"notes": ["Another cut of this face gives 1.13 J/m², as the mean of its two sides."]}, "run_times": {"this_property": ["The learned potential PET-OMat, first guess at the structure, which DFT may not use (5 atoms): 8 s on 4 vCPUs (AMD EPYC).", "The learned potential PET-OMat, screening and relaxations of candidate slabs, 3 runs (at most 112 atoms): from 25 s (1 face) to 2.7 min (12 faces) on 16 vCPUs (AMD EPYC), summing to 4.0 min.", "r²SCAN relaxation in a fixed cell, 5 runs (cell with vacuum, 4 steps): from 30 s (20 atoms, 63 k-points) to 2.2 min (30 atoms, 36 k-points) on 16 vCPUs (Intel Xeon), summing to 5.9 min.", "r²SCAN single point, 8 runs: from 21 s (5 atoms, 14×14×14 k-mesh) to 3.3 min (40 atoms, 60 k-points, cell with vacuum) on 16 vCPUs (Intel Xeon), summing to 12 min.", "r²SCAN single point, 2 runs (5 atoms): 66 s (1,800 k-points) and 1.9 min (2,100 k-points) on 4 vCPUs (Intel Xeon).", "Together these used 6.0 vCPU-hours.", "These runs were for 5 cuts of its faces together."]}}